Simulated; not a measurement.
{"formula": "Ba2Cu5Zn5", "space_group": "Pmmm", "property": "plasma frequency and Fermi velocity", "method": {"name": "r²SCAN", "program": "The DFT code and BoltzTraP2 26.3.1", "known_error": "In our tests on 28 metals, its plasma frequencies missed the measured ones by 13% in the median and were mostly too high, most of all in the magnets Fe and FeSn, at 1.7 and 2.6 times the measured."}, "notes": ["BoltzTraP2 interpolated the bands from 7650 irreducible k-points. The sums over the Fermi surface are at 300 K, without spin–orbit coupling. The plasma frequency is Drude's, unscreened. All electrons are taken to have one mean free path λ, which isn't calculated. Correlations that make electrons heavier are left out."], "values": {"plasma_frequency_eV": 5.25, "rms_fermi_velocity_1e5_m_per_s": 6.39, "resistivity_times_mean_free_path_1e-16_ohm_m2": 12.6, "lowest_plasma_frequency_eV": 4.14, "highest_plasma_frequency_eV": 6.85, "resistivity_times_mean_free_path_along_best_axis_1e-16_ohm_m2": 8.13, "resistivity_times_mean_free_path_along_worst_axis_1e-16_ohm_m2": 19.3}, "structure": {"cell": {"a": 4.008, "b": 5.625, "c": 9.698}, "sites": [["Ba", "1a", 0, 0, 0], ["Ba", "1g", 0, 0.5, 0.5], ["Cu", "1d", 0.5, 0, 0.5], ["Cu", "2q", 0, 0, 0.3398], ["Cu", "2r", 0, 0.5, 0.1673], ["Zn", "1f", 0.5, 0.5, 0], ["Zn", "4v", 0.5, 0.2461, 0.254]], "relaxed_in": "r²SCAN", "starting_structure": "a calculated one from the Alexandria database"}, "ground_state": {"method": "r²SCAN", "program": "dft", "energy_above_hull_meV_per_atom": 86, "magnetic_order": "none"}, "notes_on_the_results": {"notes": ["The plasma frequency is 6.85 eV along a, 4.33 along b and 4.14 along c, with a root mean square of 5.25. On their own k-mesh, these sums have 0.47 states per eV and atom at the Fermi level.", "The resistivity times λ is 8.13 × 10⁻¹⁶ Ω m² along a, 16.1 along b and 19.3 along c, with a harmonic mean of 12.6."]}, "run_times": {"this_property": ["r²SCAN single point with band energies, 20 runs (12 atoms, 210 k-points): from 11 s (bands at 72 k-points) to 54 s (bands at 952 k-points) on 16 vCPUs (Intel Xeon), summing to 10 min.", "BoltzTraP2, band interpolation and Boltzmann transport, 5 runs (12 atoms, 8 bands): from 6 s (72 irreducible k-points) to 47 s (2,856 irreducible k-points) on 4 vCPUs (AMD EPYC), summing to 79 s.", "BoltzTraP2, band interpolation and Boltzmann transport (12 atoms, 8 bands, 7,650 irreducible k-points): 3.2 min on 32 vCPUs (Intel Xeon).", "Together these used 4.5 vCPU-hours."]}}